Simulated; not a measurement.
{"formula": "Rb2HgPtBr6", "space_group": "Fm-3m", "property": "electric field gradients and quadrupole couplings", "method": {"name": "r²SCAN+rVV10", "program": "dft", "known_error": "In our tests on 74 crystals, 83 quadrupole couplings of various elements lay typically 10% from the measured ones, and within 25% four times in five, though small ones can be far off."}, "notes": ["The gradients are for atoms at rest. Vzz is the tensor's principal value of largest size. A coupling is the size of eQVzz/h, for the isotope's tabulated quadrupole moment Q (Stone, IAEA, INDC(NDS)-0833, 2021).", "Spin–orbit coupling is left out, which can move the gradients at and beside Hg and Pt. In our tests it moved some heavy elements' by next to nothing, and Bi's in Bi₂Se₃ by over half."], "caution": "The crystal's structure or ground state is in some doubt; see the notes after the results.", "structure": {"cell": {"a": 10.815}, "sites": [["Rb", "8c", 0.25, 0.25, 0.25], ["Hg", "4a", 0, 0, 0], ["Pt", "4b", 0.5, 0.5, 0.5], ["Br", "24e", 0.2661, 0, 0]], "relaxed_in": "r²SCAN+rVV10", "starting_structure": "a calculated one from the Alexandria database"}, "values": {"sites": {"Rb": {"Vzz_1e21_V_per_m2": 0.0}, "Hg": {"Vzz_1e21_V_per_m2": 0.0}, "Pt": {"Vzz_1e21_V_per_m2": 0.0}, "Br": {"Vzz_1e21_V_per_m2": 50.8, "asymmetry": 0.0, "Vzz_axis": "along ⟨100⟩ (towards a neighbouring Pt)", "isotope": "79Br", "quadrupole_coupling_size_MHz": 379, "highest_NQR_line_MHz": 190}}}, "ground_state": {"method": "r²SCAN+rVV10", "program": "dft", "energy_above_hull_meV_per_atom": 77, "magnetic_order": "none"}, "notes_on_the_results": {"notes": ["Among the atoms of Br, Vzz lies along 3 different directions.", "By Löwdin's projections, Br's p orbital along the axis of Vzz holds 1.55 electrons, and the two across it 1.96 each on average. These counts move charge from anions to cations, so they compare only between sites with like neighbours, and to about 0.03 electron. In our tests such counts followed large changes of a gradient, but not always those of about 10%.", "The remaining notes are on the crystal's structure and ground state.", "The ground state's bands, in r²SCAN+rVV10, touch or overlap only slightly, and that functional can close a real gap."]}, "run_times": {"this_property": ["r²SCAN+rVV10 single point with electric field gradients, 2 runs (10 atoms): 9 s (11×11×11 k-mesh) and 12 s (9×9×9 k-mesh) on 16 vCPUs (Intel Xeon).", "r²SCAN+rVV10 single point (10 atoms, 7×7×7 k-mesh): 36 s on 4 vCPUs (Intel Xeon).", "Together these used 8.0 vCPU-minutes."]}}